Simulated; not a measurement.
{"formula": "Ti4NbN4", "space_group": "I4/m", "property": "electric field gradients and quadrupole couplings", "method": {"name": "r²SCAN", "program": "dft", "known_error": "In our tests on 74 crystals, 83 quadrupole couplings of various elements lay typically 10% from the measured ones, and within 25% four times in five, though small ones can be far off."}, "notes": ["The gradients are for atoms at rest. Vzz is the tensor's principal value of largest size. A coupling is the size of eQVzz/h, for the isotope's tabulated quadrupole moment Q (Stone, IAEA, INDC(NDS)-0833, 2021)."], "caution": "Some of these results are doubtful; see the notes after them.", "structure": {"cell": {"a": 6.708, "c": 4.262}, "sites": [["Ti", "8h", 0.1921, 0.3968, 0], ["Nb", "2a", 0, 0, 0], ["N", "8h", 0.1022, 0.6947, 0]], "relaxed_in": "r²SCAN", "starting_structure": "a calculated one from the Alexandria database"}, "values": {"sites": {"Ti": {"Vzz_1e21_V_per_m2": -0.69, "asymmetry": 0.17, "isotope": "49Ti", "quadrupole_coupling_size_MHz": 4.1, "highest_NQR_line_MHz": 0.875}, "Nb": {"Vzz_1e21_V_per_m2": 7.02, "asymmetry": 0.0, "Vzz_axis": "along c", "isotope": "93Nb", "quadrupole_coupling_size_MHz": 54.3, "highest_NQR_line_MHz": 9.06}, "N": {"Vzz_1e21_V_per_m2": -0.6, "asymmetry": 0.25, "isotope": "14N", "quadrupole_coupling_size_MHz": 0.294, "highest_NQR_line_MHz": 0.239}}}, "ground_state": {"method": "r²SCAN", "program": "dft", "energy_above_hull_meV_per_atom": 31, "magnetic_order": "none"}, "notes_on_the_results": {"notes": ["By Löwdin's projections, Nb's d orbitals hold 4.18 electrons, and dxy + dx²−y² − (dxz + dyz)/2 − dz² is −0.50, with z along the axis of Vzz. These counts move charge from anions to cations, so they compare only between sites with like neighbours, and to about 0.03 electron. A positive imbalance makes Vzz more positive, but uneven p orbitals, which aren't counted, often outweigh it.", "At Ti and N, a coarser mesh of k-points may change the gradient by up to a quarter, or by 0.04 × 10²¹ V/m² where it is small."]}, "run_times": {"this_property": ["r²SCAN single point with electric field gradients, 2 runs (9 atoms): 9 s (2,048 k-points) and 17 s (4,320 k-points) on 16 vCPUs (AMD EPYC).", "r²SCAN single point (9 atoms, 1,215 k-points): 34 s on 4 vCPUs (AMD EPYC).", "Together these used 9.2 vCPU-minutes."]}}